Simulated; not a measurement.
{"series": "Ions by the loss of OH from Ti(OH)X2, in the gas", "what_changes": "the ligand X", "about": "These values are gathered from the members' own records, and the series may have further members that aren't given here. A pair of members is compared in the methods that have both. The methods disagree on it if two put it in opposite orders, each by more than any stated margin, and it's otherwise too close to tell if one is within that margin. Signs are counted likewise. A percentage is null where the mean size is within the margin. Agreement between methods doesn't show that they're right.", "quantities": [{"quantity": "the threshold at 0 K of dissociative attachment, with the electron on what is lost, in eV", "methods_and_checks": ["A threshold is the least energy that an electron has to bring for the parts at rest, with no barrier or resonance calculated, and a negative one means that the step gives out energy. Single points in PySCF, in a triple-zeta basis with diffuse functions (quadruple zeta for CCSD(T)), on ωB97X-D3(BJ) structures, with a shared spin–orbit shift and, unless the value is vertical, zero-point energy. A member may never have been made. Each ion has the lowest form that any start reached. Other isomers weren't searched for, and may lie lower. Thresholds of attachment aren't checked against measurements."], "members": [{"member": "e⁻ + TiF2(OH) → TiF2 + OH⁻ (X = F)", "ωB97M-V": 3.42, "PBE0-D3(BJ)": 3.47, "r²SCAN-D4": 3.58, "B2GP-PLYP-D3(BJ)": 3.44, "CCSD(T)": 3.58}, {"member": "e⁻ + TiCl2(OH) → TiCl2 + OH⁻ (X = Cl)", "ωB97M-V": 3.16, "PBE0-D3(BJ)": 3.26, "r²SCAN-D4": 3.42, "B2GP-PLYP-D3(BJ)": 3.22, "CCSD(T)": 3.33}, {"member": "e⁻ + Ti(NMe2)2(OH) → Ti(NMe2)2 + OH⁻ (X = NMe2, dimethylamido)", "ωB97M-V": 3.57, "PBE0-D3(BJ)": 3.52, "r²SCAN-D4": 3.56, "B2GP-PLYP-D3(BJ)": 3.57}], "agreement": {"margin": 0.05, "all methods": {"on_each_member's_sign": {"agree": 3, "disagree": 0}, "on_each_pair's_order": {"agree": 2, "disagree": 0, "too_close_to_tell": 1}}, "PBE0-D3(BJ) against ωB97M-V": {"on_each_member's_sign": {"agree": 3, "disagree": 0}, "on_each_pair's_order": {"agree": 2, "disagree": 0, "too_close_to_tell": 1}, "mean_difference": 0.0333, "mean_absolute_difference_as_percent_of_the_mean_size": 2.0, "mean_absolute_difference_in_changes_between_members_as_percent_of_their_mean_size": 36.6}, "r²SCAN-D4 against ωB97M-V": {"on_each_member's_sign": {"agree": 3, "disagree": 0}, "on_each_pair's_order": {"agree": 2, "disagree": 0, "too_close_to_tell": 1}, "mean_difference": 0.137, "mean_absolute_difference_as_percent_of_the_mean_size": 4.2, "mean_absolute_difference_in_changes_between_members_as_percent_of_their_mean_size": 65.9}, "B2GP-PLYP-D3(BJ) against ωB97M-V": {"on_each_member's_sign": {"agree": 3, "disagree": 0}, "on_each_pair's_order": {"agree": 3, "disagree": 0}, "mean_difference": 0.0267, "mean_absolute_difference_as_percent_of_the_mean_size": 0.8, "mean_absolute_difference_in_changes_between_members_as_percent_of_their_mean_size": 14.6}, "CCSD(T) against ωB97M-V": {"on_each_member's_sign": {"agree": 2, "disagree": 0}, "on_each_pair's_order": {"agree": 1, "disagree": 0}, "mean_difference": 0.165, "mean_absolute_difference_as_percent_of_the_mean_size": 5.0, "mean_absolute_difference_in_changes_between_members_as_percent_of_their_mean_size": 3.8}}}, {"quantity": "the threshold at 0 K of dissociative ionisation, in eV", "methods_and_checks": ["A threshold is the least energy that an electron has to bring for the parts at rest, with no barrier or resonance calculated, and a negative one means that the step gives out energy. Single points in PySCF, in a triple-zeta basis with diffuse functions (quadruple zeta for CCSD(T)), on ωB97X-D3(BJ) structures, with a shared spin–orbit shift and, unless the value is vertical, zero-point energy. A member may never have been made. Each ion has the lowest form that any start reached. Other isomers weren't searched for, and may lie lower. The check that follows covers only the members that are marked as within it. On 16 measured thresholds of dissociative ionisation (of halomethanes, three hydrides and three carbonyls), ωB97M-V is off by a mean of 0.25 eV (2.1%), which passes the limit of 3% that was set beforehand, as do its trends."], "members": [{"member": "e⁻ + TiF2(OH) → TiF2⁺ + OH + 2 e⁻ (X = F)", "ωB97M-V": 12.97, "PBE0-D3(BJ)": 12.94, "r²SCAN-D4": 13.06, "B2GP-PLYP-D3(BJ)": 13.07, "CCSD(T)": 13.23}, {"member": "e⁻ + Ti(NMe2)2(OH) → Ti(NMe2)2⁺ + OH + 2 e⁻ (X = NMe2, dimethylamido)", "ωB97M-V": 10.98, "PBE0-D3(BJ)": 10.83, "r²SCAN-D4": 10.95, "B2GP-PLYP-D3(BJ)": 10.97}], "agreement": {"margin": 0.05, "all methods": {"on_each_member's_sign": {"agree": 2, "disagree": 0}, "on_each_pair's_order": {"agree": 1, "disagree": 0}}, "PBE0-D3(BJ) against ωB97M-V": {"on_each_member's_sign": {"agree": 2, "disagree": 0}, "on_each_pair's_order": {"agree": 1, "disagree": 0}, "mean_difference": -0.09, "mean_absolute_difference_as_percent_of_the_mean_size": 0.8, "mean_absolute_difference_in_changes_between_members_as_percent_of_their_mean_size": 6.0}, "r²SCAN-D4 against ωB97M-V": {"on_each_member's_sign": {"agree": 2, "disagree": 0}, "on_each_pair's_order": {"agree": 1, "disagree": 0}, "mean_difference": 0.03, "mean_absolute_difference_as_percent_of_the_mean_size": 0.5, "mean_absolute_difference_in_changes_between_members_as_percent_of_their_mean_size": 6.0}, "B2GP-PLYP-D3(BJ) against ωB97M-V": {"on_each_member's_sign": {"agree": 2, "disagree": 0}, "on_each_pair's_order": {"agree": 1, "disagree": 0}, "mean_difference": 0.045, "mean_absolute_difference_as_percent_of_the_mean_size": 0.5, "mean_absolute_difference_in_changes_between_members_as_percent_of_their_mean_size": 5.5}}}, {"quantity": "the threshold at 0 K of dissociative attachment, with the electron on what remains, in eV", "methods_and_checks": ["A threshold is the least energy that an electron has to bring for the parts at rest, with no barrier or resonance calculated, and a negative one means that the step gives out energy. Single points in PySCF, in a triple-zeta basis with diffuse functions (quadruple zeta for CCSD(T)), on ωB97X-D3(BJ) structures, with a shared spin–orbit shift and, unless the value is vertical, zero-point energy. A member may never have been made. Each ion has the lowest form that any start reached. Other isomers weren't searched for, and may lie lower. Thresholds of attachment aren't checked against measurements."], "members": [{"member": "e⁻ + TiF2(OH) → TiF2⁻ + OH (X = F)", "ωB97M-V": 4.06, "PBE0-D3(BJ)": 4.21, "r²SCAN-D4": 4.36, "B2GP-PLYP-D3(BJ)": 4.19, "CCSD(T)": 4.25}, {"member": "e⁻ + Ti(NMe2)2(OH) → Ti(NMe2)2⁻ + OH (X = NMe2, dimethylamido)", "note": "In the reference determinant of B2GP-PLYP-D3(BJ), Ti(NMe2)2⁻ is a mixture of spins (⟨S²⟩ is 1.41, against 0.75 for a pure doublet), which makes B2GP-PLYP-D3(BJ) less sure.", "ωB97M-V": 4.88, "PBE0-D3(BJ)": 4.85, "r²SCAN-D4": 4.99, "B2GP-PLYP-D3(BJ)": 5.14}], "agreement": {"margin": 0.05, "all methods": {"on_each_member's_sign": {"agree": 2, "disagree": 0}, "on_each_pair's_order": {"agree": 1, "disagree": 0}}, "PBE0-D3(BJ) against ωB97M-V": {"on_each_member's_sign": {"agree": 2, "disagree": 0}, "on_each_pair's_order": {"agree": 1, "disagree": 0}, "mean_difference": 0.06, "mean_absolute_difference_as_percent_of_the_mean_size": 2.0, "mean_absolute_difference_in_changes_between_members_as_percent_of_their_mean_size": 22.0}, "r²SCAN-D4 against ωB97M-V": {"on_each_member's_sign": {"agree": 2, "disagree": 0}, "on_each_pair's_order": {"agree": 1, "disagree": 0}, "mean_difference": 0.205, "mean_absolute_difference_as_percent_of_the_mean_size": 4.6, "mean_absolute_difference_in_changes_between_members_as_percent_of_their_mean_size": 23.2}, "B2GP-PLYP-D3(BJ) against ωB97M-V": {"on_each_member's_sign": {"agree": 2, "disagree": 0}, "on_each_pair's_order": {"agree": 1, "disagree": 0}, "mean_difference": 0.195, "mean_absolute_difference_as_percent_of_the_mean_size": 4.4, "mean_absolute_difference_in_changes_between_members_as_percent_of_their_mean_size": 15.9}}}]}